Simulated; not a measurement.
{"formula": "ZrCoZn3", "space_group": "P2_1/m", "property": "relaxed structure and formation energy", "method": {"name": "r²SCAN", "program": "dft", "known_error": "On magnetic metals in our tests, it missed measured formation enthalpies by 0.08 eV per atom and volumes by 2% on average. Its competing phases and elements may have used any of our builds. Put on one zero, their energies agreed within 0.13 meV per atom in nine of ten, but about one magnetic run in fifty ended in another state."}, "notes": ["A learned potential took the relaxation's first steps, and DFT finished it. No distortion of lower symmetry was looked for, except any that an order of spins or orbitals brings, so the crystal may be unstable against one.", "The hull is built from a list of measured and predicted phases of these elements, in the same method. Most of those were relaxed by a learned potential and then loosely by DFT, which in a few left the potential's cell as it was.", "In our tests the cohesive energies of 22 transition metals missed by 0.4 eV per atom on average, and a compound carries its elements' errors in proportion.", "The states at the Fermi level are averaged over about 0.1 eV.", "A label such as Zn1 counts that element's sites, in the structure's order.", "The formation energy is relative to ω-Zr (lower in r²SCAN than its usual form), ferromagnetic fcc Co (lower in r²SCAN than its usual form) and hcp Zn.", "Our list of phases has no other structure of this formula, so none was compared.", "r²SCAN puts the magnetic metals Cr, Fe and Co too low in energy beside many of their compounds, so one that has been made can seem unstable, most of all where that element is among its competing phases. In our tests, the formation energies of CoSb, Co₂P, Zr₂Co, HfCo₂, FeGe, FeSi and Cr₃Si lay about 0.1 to 0.2 eV per atom above measured ones, but those of Pt's alloys with Cr or Fe (CrPt₃, FePt, FePt₃ and Fe₃Pt) lay about as far below.", "r²SCAN can give a metal moments that are too large, or that the real one lacks, and can choose the wrong order."], "caution": "Some of these results are doubtful; see the notes after them.", "structure": {"cell": {"a": 6.182, "b": 4.032, "c": 6.215, "beta": 101.81}, "sites": [["Zr", "2e", 0.1628, 0.25, 0.2366], ["Co", "2e", 0.8182, 0.25, 0.4632], ["Zn", "2e", 0.1452, 0.25, 0.7644], ["Zn", "2e", 0.4957, 0.25, 0.6382], ["Zn", "2e", 0.6396, 0.25, 0.0579]], "relaxed_in": "r²SCAN", "before_relaxation": {"source": "a calculated one from the Alexandria database", "space_group": "P2_1/m", "cell": {"a": 6.248, "b": 4.015, "c": 6.258, "beta": 100.46}, "sites": [["Zr", "2e", 0.1632, 0.25, 0.2443], ["Co", "2e", 0.831, 0.25, 0.4684], ["Zn", "2e", 0.1444, 0.25, 0.7697], ["Zn", "2e", 0.4947, 0.25, 0.6371], ["Zn", "2e", 0.6426, 0.25, 0.0608]]}}, "values": {"formation_energy_eV_per_atom": -0.173, "energy_above_hull_meV_per_atom": 88, "cohesive_energy_eV_per_atom": 3.14, "band_gap_eV": 0.0, "states_at_fermi_level_per_eV_per_atom": 0.49, "unenhanced_sommerfeld_coefficient_mJ_per_K2_per_mol_of_atoms": 1.15, "density_g_per_cm3": 7.58, "volume_Å3_per_atom": 15.16, "magnetic_order": "antiferromagnetic", "kind_of_order_is_decided_in_this_method": true, "net_moment_μB_per_formula_unit": 0.0, "dimensions_of_bonding": 3, "is_polar": false, "nearest_neighbours_Å": {"Zn–Zn": 2.45, "Co–Zn": 2.46, "Zr–Co": 2.73}, "neighbours": {"Zr": "3 Co (2 at 2.73 and 1 at 2.78 Å), 11 Zn at 2.77 to 3.36 Å and 2 Zr at 3.79 Å", "Co": "7 Zn at 2.46 to 2.78 Å, 3 Zr (2 at 2.73 and 1 at 2.78 Å) and 2 Co at 2.98 Å [distorted cuboctahedron]", "Zn1": "3 Zn (1 at 2.45 and 2 at 2.54 Å), 3 Co (1 at 2.46 and 2 at 2.50 Å) and 3 Zr (2 at 2.77 and 1 at 2.91 Å)", "Zn2": "6 Zn (4 at 2.45 to 2.66 and 2 at 3.00 Å), 3 Co (1 at 2.46 and 2 at 2.78 Å) and 3 Zr (1 at 2.89 and 2 at 2.91 Å) [distorted cuboctahedron]", "Zn3": "1 Co at 2.53 Å, 8 Zn (5 at 2.54 to 2.66 and 3 at 3.00 to 3.22 Å) and 4 Zr (2 at 3.13, 1 at 3.20 and 1 at 3.36 Å)"}, "lowest_mixture_of_other_formulas": [{"formula": "ZrZn3", "space_group": "P6_3/mmc", "share_of_atoms": 0.575, "formation_energy_eV_per_atom": -0.322, "structure_is_from": "the Materials Project"}, {"formula": "Zr6Co23", "space_group": "Fm-3m", "share_of_atoms": 0.231, "formation_energy_eV_per_atom": -0.195, "structure_is_from": "the Materials Project"}, {"formula": "ZrCo2Zn20", "space_group": "Fd-3m", "share_of_atoms": 0.194, "formation_energy_eV_per_atom": -0.161, "structure_is_from": "the Materials Project"}], "energy_above_that_mixture_meV_per_atom": 88}, "notes_on_the_results": {"notes": ["In its magnetic order, a distortion strains the crystal by up to 0.4% and shifts atoms by up to 0.02 Å, which is averaged out in the structure that is given."]}, "run_times": {"relaxation_and_ground_state": ["The learned potential PET-OMat, first guess at the structure, which DFT may not use (10 atoms): 7 s on 4 vCPUs (Intel Xeon).", "r²SCAN single point, 2 runs (10 atoms): 14 s (210 k-points, light settings) and 17 s (54 k-points, spin-polarised) on 4 vCPUs (Intel Xeon).", "r²SCAN single point, 20 runs (spin-polarised): from 11 s (10 atoms, 224 k-points, light settings) to 57 s (20 atoms, 288 k-points) on 16 vCPUs, summing to 8.0 min.", "r²SCAN relaxation, 3 runs (spin-polarised): from 21 s (20 atoms, 120 k-points, 7 steps) to 43 s (10 atoms, 250 k-points, 10 steps) on 16 vCPUs (AMD EPYC), summing to 96 s.", "r²SCAN single point with band energies (20 atoms, 288 k-points, bands at 386 k-points, spin-polarised): 2.1 min on 16 vCPUs (Intel Xeon).", "Together these used 3.2 vCPU-hours."]}}